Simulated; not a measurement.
{"formula": "BaAgPS4", "space_group": "I-4", "property": "Pockels effect", "method": {"name": "r²SCAN perturbation theory for χ⁽²⁾, the Raman tensors and the Born charges, and r²SCAN+rVV10 finite displacements for the vibrations at Γ, in a clamped cell at 0 K and at low optical frequency", "program": "The DFT code, with our own scripts for combining those by Veithen, Gonze and Ghosez's formula", "known_error": "In our tests of χ⁽²⁾, from which the electrons' part follows, on 17 crystals with gaps over 1.5 eV in r²SCAN, a main entry was typically 15% from the one measured with infrared light and at worst 3 times it, in NaNO₂, and small entries were far rougher."}, "notes": ["The electrons' response keeps r²SCAN's own gap, which is about 2.6 eV on its k-mesh, though a mesh can miss the band edges. The electrons' part of r doesn't rest on the vibrations, and is given for its own best directions.", "The remaining notes are on the crystal's structure and ground state.", "r²SCAN+rVV10 puts Cu's and Ag's filled d levels too high, so such a compound's gap is typically 0.6 to 1.1 eV too narrow, and can close."], "structure": {"cell": {"a": 7.211, "c": 7.56}, "sites": [["Ag", "2a", 0, 0, 0], ["Ba", "2b", 0, 0, 0.5], ["P", "2c", 0, 0.5, 0.25], ["S", "8g", 0.1394, 0.295, 0.1162]], "relaxed_in": "r²SCAN+rVV10", "starting_structure": "a calculated one from the Alexandria database"}, "values": {"largest_r_pm_per_V": null, "largest_n3r_pm_per_V": null, "largest_n3r_over_the_permittivity_along_the_field_pm_per_V": null, "largest_electrons_part_pm_per_V": 4.48, "refractive_indices_for_light_polarised": {"across c": 2.213, "along c": 2.0}}, "ground_state": {"method": "r²SCAN+rVV10", "program": "dft", "energy_above_hull_meV_per_atom": 140, "magnetic_order": "none"}, "notes_on_the_results": {"notes": ["No r is given. A vibration at Γ is imaginary, at 44i cm⁻¹, so in r²SCAN+rVV10 the crystal would distort, unless zero-point motion or heat holds it. The ions' response is given only at a minimum. That vibration's kinetic energy is 87% S."]}, "run_times": {"this_property": ["r²SCAN DFPT Raman tensors and χ⁽²⁾ with their ground state (7 atoms, 4×4×4 k-mesh, further k-points of its own for the field's response): 20 s on 16 vCPUs (AMD EPYC).", "r²SCAN+rVV10 finite-difference Γ-point phonons with their ground state (7 atoms, 72 k-points): 46 s on 16 vCPUs (Intel Xeon).", "r²SCAN DFPT permittivity and Born charges with their ground state (7 atoms, 72 k-points, further k-points of its own for the field's response): 15 s on 16 vCPUs (Intel Xeon).", "Together these used 22 vCPU-minutes."]}}